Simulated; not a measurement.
{"formula": "Zn2TiF8", "space_group": "C2/m", "property": "effective masses", "method": {"name": "r²SCAN without spin–orbit coupling or phonons, as the bare bands' conductivity masses, averaged over each edge's carriers at 300 K", "program": "The DFT code and BoltzTraP2 26.3.1"}, "notes": ["A carrier's mass is the harmonic mean over directions.", "The distance to the next band is the least at one k-point, among the states within 0.1 eV of the edge.", "A density-of-states mass gives the effective density of states at 300 K, and can lie under the conductivity mass where a band isn't parabolic.", "Values are capped at 50 mₑ. A heavier mass is only rough, and the interpolation's noise can make it far too light.", "Coordinates of k are in the reciprocal axes of the conventional cell.", "The remaining notes are on the crystal's structure and ground state.", "The gap of a halide in r²SCAN is typically 25 to 35% too narrow, by our tests."], "caution": "Some of these results are doubtful; see the notes after them.", "values": {"electron_mass_mₑ": 8.7, "electron_masses_by_direction_mₑ": {"at 4° from a": 6.9, "along b": 9.2, "at 4° from the normal to the ab plane": 11}, "electron_density_of_states_mass_mₑ": 6.5, "effective_density_of_conduction_states_at_300_K_per_cm3": 4.2e+20, "conduction_bottom_at": "Γ", "distance_to_the_next_conduction_band_eV": 0.12, "hole_mass_mₑ": 3.5, "hole_masses_by_direction_mₑ": {"at 5° from the normal to the ab plane": 1.6, "at 5° from a": 4.6, "along b": "over 50"}, "hole_density_of_states_mass_mₑ": 13, "effective_density_of_valence_states_at_300_K_per_cm3": 1.1e+21, "valence_top_at": "near k = (0.62, 0.02, 0.43)", "distance_to_the_next_valence_band_eV": 0.01}, "structure": {"cell": {"a": 9.083, "b": 6.737, "c": 4.235, "beta": 92.5}, "sites": [["Zn", "4i", 0.3784, 0, 0.7343], ["Ti", "2a", 0, 0, 0], ["F", "4i", 0.164, 0, 0.7459], ["F", "4i", 0.4006, 0, 0.2475], ["F", "8j", 0.0971, 0.1995, 0.2355]], "relaxed_in": "r²SCAN", "starting_structure": "a calculated one from the Alexandria database"}, "ground_state": {"method": "r²SCAN", "program": "dft", "energy_above_hull_meV_per_atom": 59, "magnetic_order": "none"}, "notes_on_the_results": {"notes": ["Holes, whose edge lies at a point near k = (0.62, 0.02, 0.43): 1.59 mₑ at 5° from the normal to the ab plane, 4.64 at 5° from a and 800 along b, with a harmonic mean of 3.54. Their density-of-states mass, with all bands and valleys, is 12.7 mₑ. At the edge's own wavevector, the next band lies 0.24 eV lower. Among the states within 0.1 eV of the edge, that vertical distance falls to about 0.01 eV."], "on_the_method": {"known_error": "We have no test on bands as narrow as its electrons' and holes', whose masses depend strongly on the functional, and whose real carriers often hop as small polarons."}}, "run_times": {"this_property": ["r²SCAN single point with band energies, 2 runs (11 atoms, 80 k-points): 6 s (bands at 1 k-point) and 10 s (bands at 116 k-points) on 4 vCPUs (AMD EPYC).", "r²SCAN single point with band energies, 4 runs (11 atoms, 80 k-points): from 7 s (bands at 283 k-points) to 9 s (bands at 320 k-points) on 16 vCPUs (AMD EPYC), summing to 32 s.", "BoltzTraP2, band interpolation and Boltzmann transport (11 atoms, 6 bands, 625 irreducible k-points): 15 s on 4 vCPUs (AMD EPYC).", "Together these used 11 vCPU-minutes."]}}